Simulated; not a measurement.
{"formula": "Tl2P2S6", "space_group": "Immm", "property": "orbital make-up of the electronic states", "method": {"name": "r²SCAN, with Löwdin's projections of the states", "program": "our DFT code", "known_error": "In our tests on 61 crystals, our DFT code and VASP agreed within 0.05 eV on a centre and 1 point on a share nine times in ten, but another choice of orbitals often changes a share by 10 to 60% of itself, and typically moves a centre by 0.1 eV, or by 0.3 for an early metal's d and 0.7 for a metal's p."}, "notes": ["Our DFT code projects the states on free atoms' orbitals, made orthogonal by Löwdin's method, and our own script averages over energy, so counts and shares are approximate.", "A shell's centre is the mean energy of the middle 80% of its filled states, over all its element's atoms, and its marks are the means around their 10% and 90% points. Its count includes its share of the bonds, so a formally empty shell has one too.", "Energies are from the valence-band top, and states are counted down to −17 eV. A shell may have gaps between its marks, so its centre is a mean and needn't be a level. Weight in a distant band can pull a mark far out, and the centre too.", "The shares of the highest filled and the lowest empty state are means over any states that are degenerate with them. Those within 0.3 eV can differ, since a flatter band nearby can outweigh that state.", "The rest of the states lies in shells that aren't named, such as most elements' outer s, or in no orbital, as between the atoms.", "These states are calculated without spin–orbit coupling, which would split Tl 6p.", "The remaining notes are on the crystal's structure and ground state.", "The gap in r²SCAN is typically 20 to 30% too narrow, by our tests."], "structure": {"cell": {"a": 6.982, "b": 8.075, "c": 9.08}, "sites": [["Tl", "4g", 0, 0.2592, 0], ["P", "4i", 0, 0, 0.3374], ["S", "4h", 0, 0.1927, 0.5], ["S", "8m", 0.2406, 0, 0.2227]], "relaxed_in": "r²SCAN", "starting_structure": "a measured one from the Crystallography Open Database"}, "values": {"filled_shells": {"Tl 6s": {"electrons_per_atom": 1.9, "centre_eV": -3.75, "lower_mark_eV": -5.1, "upper_mark_eV": -0.9}, "Tl 6p": {"electrons_per_atom": 0.8, "centre_eV": null, "lower_mark_eV": null, "upper_mark_eV": -1.0}, "P 3p": {"electrons_per_atom": 2.8, "centre_eV": null, "lower_mark_eV": null, "upper_mark_eV": -3.6}, "S 3p": {"electrons_per_atom": 4.5, "centre_eV": -2.34, "lower_mark_eV": -6.3, "upper_mark_eV": -0.4}}, "shares_within_0.3_eV_of_the_valence_band_top_percent": {"S 3p": 94, "Tl 6s": 3, "Tl 6p": 1, "the rest": 1}, "shares_within_0.3_eV_of_the_conduction_band_bottom_percent": {"S 3p": 50, "P 3p": 19, "Tl 6p": 3, "the rest": 29}, "shares_of_the_highest_filled_state_percent": {"S 3p": 99, "the rest": 1}, "shares_of_the_lowest_empty_state_percent": {"S 3p": 46, "P 3p": 24, "Tl 6p": 2, "the rest": 28}}, "ground_state": {"method": "r²SCAN", "program": "our DFT code", "energy_above_hull_meV_per_atom": 0, "magnetic_order": "none"}, "notes_on_the_results": {"notes": ["Part of Tl 6p lies far down, among the s bands, which pull its lower mark down to −13.5 eV, and can pull its centre too, which comes out at −3.68 eV, so neither is given as a value.", "Part of P 3p lies far down, among the s bands, which pull its lower mark down to −13.3 eV, and can pull its centre too, which comes out at −7.47 eV, so neither is given as a value."]}, "run_times": {"this_property": ["Our DFT code, r²SCAN single point with density of states (10 atoms, 5×5×5 k-mesh, 10×10×10 k-mesh for the density of states): 14 s on 16 vCPUs (AMD EPYC)."]}}